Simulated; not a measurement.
{"formula": "Sc4NiAu2Zn", "space_group": "R-3m", "property": "Bader charges", "method": {"name": "r²SCAN, with Bader's analysis of the density", "program": "our DFT code", "known_error": "In our tests on over 100 crystals, our DFT code's and VASP's mean charges of an element differed by 0.01 e in the median, and by about 0.3 e at most, in perchlorates, where our DFT code's match a calculation with all the electrons."}, "notes": ["A Bader charge is not an oxidation state: in a salt it's usually smaller, and in an alloy it also counts how the atoms share the space.", "Our own script averages the atoms' charges, and gives any maximum of the density on a bond between two like atoms of a non-metal or metalloid to those atoms.", "Electrons between the atoms, as in an electride, count as an atom's unless the density has a maximum there.", "The values leave out spin–orbit coupling."], "structure": {"cell": {"a": 4.702, "c": 22.903}, "sites": [["Sc", "6c", 0, 0, 0.1198], ["Sc", "6c", 0, 0, 0.3709], ["Ni", "3a", 0, 0, 0], ["Au", "6c", 0, 0, 0.2449], ["Zn", "3b", 0, 0, 0.5]], "relaxed_in": "r²SCAN", "starting_structure": "a calculated one from the Alexandria database"}, "values": {"mean_charges_e": {"Sc": 1.57, "Ni": -1.42, "Au": -2.02, "Zn": -0.82}, "mean_basin_volumes_Å3": {"Sc": 11.3, "Ni": 22.1, "Au": 29.2, "Zn": 20.7}}, "ground_state": {"method": "r²SCAN", "program": "our DFT code", "energy_above_hull_meV_per_atom": 32, "magnetic_order": "none"}, "run_times": {"this_property": ["Our DFT code, r²SCAN single point with Bader charges (8 atoms, 784 k-points): 32 s on 4 vCPUs (AMD EPYC)."]}}